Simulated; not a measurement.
{"formula": "K2NaDyF6", "space_group": "I4/m", "property": "refractive index and optical absorption", "method": {"name": "r²SCAN by independent particles, moved to HSE06's gap, without excitons, local fields, phonons or spin–orbit coupling", "program": "our DFT code", "known_error": "We have no test with 4f electrons held in the core, and in our tests on 54 other crystals with direct gaps over 1.2 eV, it missed the refractive index measured below the gap by 3% on average."}, "notes": ["The 4f electrons of Dy are held in the core, so every transition from or to them is missing, and the real crystal can absorb light below these onsets.", "The onsets rest on HSE06's gap, which is too narrow in such halides, and leave out excitons, which lower a real edge and so take back part of that error. In our tests on five, that gap lay from 1.5 eV under the measured edge of absorption to 0.3 above it.", "The remaining notes are on the crystal's structure and ground state.", "Dy is calculated as trivalent, with its 4f electrons held in the core, so their moment and levels are left out. Its PAW file is pslibrary's, regenerated with an added f projector that was set by agreement with VASP.", "The gap in r²SCAN is usually too narrow, but the 4f levels that are left out, above all Pr's and Tb's, can really lie inside a wide gap, and make the real one narrower still."], "structure": {"cell": {"a": 6.066, "c": 8.845}, "sites": [["K", "4d", 0, 0.5, 0.25], ["Na", "2a", 0, 0, 0], ["Dy", "2b", 0, 0, 0.5], ["F", "4e", 0, 0, 0.2554], ["F", "8h", 0.1919, 0.3206, 0]], "relaxed_in": "r²SCAN", "starting_structure": "a calculated one, made by putting other elements into a structure from the Materials Project or the Crystallography Open Database and relaxing it with the learned potential PET-OMat"}, "values": {"refractive_index_at_long_wavelengths": 1.41, "electronic_permittivity": 1.99, "refractive_index_at_589_nm": 1.42, "birefringence_at_long_wavelengths": 0.004, "birefringence_at_589_nm": 0.004, "abbe_number": 99, "onset_of_direct_absorption_at_1_per_μm_eV": 8.86, "onset_above_band_gap_eV": 0.01, "onset_of_direct_absorption_at_10_per_μm_eV": 9.68, "direct_absorption_at_589_nm_per_μm": 0, "efficiency_of_an_ideal_solar_cell_0.5_μm_thick_by_direct_absorption_percent": 0.0}, "ground_state": {"method": "r²SCAN", "program": "our DFT code", "energy_above_hull_meV_per_atom": 36, "magnetic_order_without_4f_moments": "none"}, "notes_on_the_results": {"notes": ["Every transition is moved up by 1.30 eV, which makes the least direct gap 8.85 eV, as in HSE06. That is also its band gap.", "The transition across r²SCAN's least direct gap, at Γ, is allowed: its Kane energy 2|p|²/m is 2.70 eV, as a mean over polarisations (4.1 across c and 0.00 along c). That is summed over the 4 transitions within about 0.03 eV of the lowest. Another strong transition lies only 0.11 eV higher, and isn't counted.", "Some polarisation reaches 1 per μm at 8.85 eV, and at 8.94 eV all of them do, a spread of 0.08 eV. By axis, it is first reached at 8.85 eV across c and 8.94 eV along c.", "Up to 16 eV, the mean ε₂, smoothed by 0.1 eV, has peaks of 3.2 at 11.3 eV, 2.1 at 12.7 eV and 2.8 at 15.5 eV."]}, "run_times": {"this_property": ["Our DFT code, HSE06 single point with band energies (10 atoms, 3×3×3 k-mesh, bands at 6 k-points): 28 s on 16 vCPUs (Intel Xeon 6975P-C).", "Our DFT code, r²SCAN single point with independent-particle optics (10 atoms, 5×5×5 k-mesh, 87 bands, k·p interpolation between the k-points): 52 s on 4 vCPUs (Intel Xeon).", "Our DFT code, r²SCAN single point with independent-particle optics (10 atoms, 5×5×5 k-mesh, 1 k-point for the optics, 32 empty bands): 17 s on 4 vCPUs (Intel Xeon).", "Together these used 12 vCPU-minutes."]}}